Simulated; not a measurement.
{"formula": "AgGaSe2", "space_group": "I-42d", "property": "infrared spectrum", "method": {"name": "r²SCAN, from the harmonic vibrations at Γ and the Born charges", "program": "dft", "known_error": "In our tests of r²SCAN on 200 measured infrared and Raman lines of 41 crystals, half of the frequencies were within 1.6% and nine in ten within 7%, soft ones worst, but no intensity was compared with a measurement."}, "notes": ["By symmetry, the optical modes are A1 + 3B1, seen in Raman spectra alone; 3B2 + 6E, seen in both Raman and infrared spectra; and 2A2, seen in neither.", "The lines are at their harmonic, transverse frequencies. Stability away from Γ wasn't calculated. Only some are described one by one, mostly the strongest. Intensities are areas, averaged over directions and for a mole of the formula as it's written. A relative one has the largest as 100. Brackets give the direction of the field that is absorbed. Only the main shares of the kinetic energy are given. A line with no motion named may still stretch bonds.", "The remaining notes are on the crystal's structure and ground state.", "r²SCAN puts Cu's and Ag's filled d levels too high, so such a compound's gap is typically 0.6 to 1.1 eV too narrow, and can close."], "structure": {"cell": {"a": 6.016, "c": 10.995}, "sites": [["Ag", "4a", 0, 0, 0], ["Ga", "4b", 0, 0, 0.5], ["Se", "8d", 0.2823, 0.25, 0.125]], "relaxed_in": "r²SCAN", "starting_structure": "a measured one from the Crystallography Open Database"}, "values": {"infrared_active_lines": 9, "strongest_line_cm-1": 237, "its_intensity_km_per_mol": 377, "total_intensity_km_per_mol": 668, "highest_polar_longitudinal_frequency_cm-1": 263, "lines": [{"frequency_cm-1": 25, "symmetry": "E (⊥ c)", "relative_intensity": 0, "raman_active": true, "kinetic_energy": "Ag 66%, Se 30%"}, {"frequency_cm-1": 130, "symmetry": "E (⊥ c)", "relative_intensity": 8, "raman_active": true, "kinetic_energy": "Ag 36%, Se 35%, Ga 29%"}, {"frequency_cm-1": 147, "symmetry": "B2 (∥ c)", "relative_intensity": 16, "raman_active": true, "kinetic_energy": "Se 72%, Ag 18%"}, {"frequency_cm-1": 154, "symmetry": "E (⊥ c)", "relative_intensity": 8, "raman_active": true, "kinetic_energy": "Se 69%, Ag 29%"}, {"frequency_cm-1": 237, "symmetry": "E (⊥ c)", "relative_intensity": 100, "raman_active": true, "kinetic_energy": "Ga 58%, Se 42%", "motion": "stretches Ga–Se"}, {"frequency_cm-1": 238, "symmetry": "B2 (∥ c)", "relative_intensity": 44, "raman_active": true, "kinetic_energy": "Se 60%, Ga 40%", "motion": "stretches Ga–Se"}, {"frequency_cm-1": 240, "symmetry": "E (⊥ c)", "relative_intensity": 0, "raman_active": true, "kinetic_energy": "Ga 51%, Se 49%", "motion": "stretches Ga–Se"}], "all_absorbing_lines_cm-1": [25, 54, 81, 130, 147, 154, 237, 238, 240], "their_relative_intensities": [0, 0, 1, 8, 16, 8, 100, 44, 0]}, "measured": ["The measured highest infrared-active phonon that isn't an LO mode is 252 cm⁻¹, by infrared spectroscopy (Camassel et al., Physical Review B, 1990).", "A measured frequency includes anharmonicity, which a harmonic one leaves out, and a mode that the measurement doesn't see can lie higher."], "ground_state": {"method": "r²SCAN", "program": "dft", "energy_above_hull_meV_per_atom": 0, "magnetic_order": "none"}, "notes_on_the_results": {"notes": ["The Born charges, as means over directions and each element's atoms, are 1.20 for Ag, 2.72 for Ga and −1.96 for Se."]}, "run_times": {"this_property": ["r²SCAN DFPT Γ-point phonons, permittivity and Born charges with their ground state (8 atoms, 5×5×5 k-mesh, 10×10×10 k-mesh for the field's response in a reduced basis): 6.1 min on 16 vCPUs (AMD EPYC)."]}}